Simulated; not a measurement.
{"formula": "Sr2NiIrZn6", "space_group": "R-3m", "property": "Mössbauer parameters", "of": {"nucleus": "193Ir"}, "method": {"name": "r²SCAN", "program": "dft", "known_error": "These runs use's own PAW data, which differ from the ground state's."}, "notes": ["Spin–orbit coupling is left out, which can move the gradients at and beside Ir. In our tests it moved some heavy elements' by next to nothing, and Bi's in Bi₂Se₃ by over half."], "values": {"sites": {"Ir": {"isomer_shift_mm_per_s": 0.49, "quadrupole_splitting_mm_per_s": 0.54, "Vzz_1e21_V_per_m2": 3.49, "asymmetry": 0.03, "Vzz_axis": "along c"}}}, "structure": {"cell": {"a": 6.363, "c": 17.296}, "sites": [["Sr", "6c", 0, 0, 0.2108], ["Ni", "3a", 0, 0, 0], ["Ir", "3b", 0, 0, 0.5], ["Zn", "18h", 0.1464, 0.8536, 0.6075]], "relaxed_in": "r²SCAN", "starting_structure": "a calculated one from the Alexandria database"}, "ground_state": {"method": "r²SCAN", "program": "dft", "energy_above_hull_meV_per_atom": 5, "magnetic_order": "none"}, "notes_on_the_results": {"notes": ["The parameters are for atoms at rest. Velocities are for the γ ray of 73 keV. The splitting has the sign of eQVzz, for the ground level's tabulated quadrupole moment Q of +751 mb (Stone, IAEA, INDC(NDS)-0833, 2021).", "By Löwdin's projections in the DFT code, Ir's d orbitals hold 8.51 electrons, and dxy + dx²−y² − (dxz + dyz)/2 − dz² is +0.12, with z along the axis of Vzz. These counts move charge from anions to cations, so they compare only between sites with like neighbours, and to about 0.03 electron. A positive imbalance makes Vzz more positive, but uneven p orbitals, which aren't counted, often outweigh it.", "The isomer shift is against Ir metal, from the density at the nucleus by a straight line that is fitted to the measured shifts of 7 sites. So few sites make the known error itself unsure, and five of them are complex ions, which we calculated in salts of our own choice.", "The remaining notes are on the crystal's structure and ground state.", "The crystal's relaxation began in space group C2/m with 10 atoms in the primitive cell, and ended within 0.03 Å of the higher symmetry of space group R-3m."]}, "run_times": {"this_property": ["r²SCAN single point with electric field gradients (10 atoms, 1,960 k-points): 79 s on 16 vCPUs (Intel Xeon).", "r²SCAN single point with electric field gradients on a coarser k-mesh as a check (10 atoms, 10×10×10 k-mesh): 2.3 min on 4 vCPUs (Intel Xeon).", "r²SCAN single point (10 atoms, 448 k-points): 22 s on 16 vCPUs (AMD EPYC).", "Together these used 36 vCPU-minutes."]}}